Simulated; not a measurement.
{"material": "amorphous Ge₂₅Si₆Te₄₁Se₂₈", "nominal_atomic_percent": {"Ge": 25.0, "Se": 28.0, "Si": 6.0, "Te": 41.0}, "how_its_cells_were_made": "A learned potential (a NEP) cooled 6 melts of about 100 atoms (starting temperature 1200 K) at 0.7 K/ps, under 0.3 GPa, and another, PET-MAD, annealed them. VASP, in r²SCAN+rVV10 without spin, then relaxed each glass's atoms and volume at 0 K. The melts were cooled under a load, which was chosen to bring six trial glasses near their measured densities. So fast a quench leaves more disorder than a real glass has, and the composition may really crystallise or unmix.", "cell": "Number 1 of 6. One cell's values scatter about the glass's.", "atoms_in_the_cell": {"Ge": 25, "Se": 28, "Si": 6, "Te": 41}, "structure": {"method": "A learned potential's quench, last relaxed in r²SCAN+rVV10 by our DFT code.", "cubic_cell_side_angstrom": 14.749, "positions_angstrom": {"Ge": [[10.27, 11.69, 4.6], [0.31, 14.68, 11.69], [6.92, 6.67, 12.42], [14.47, 2.83, 5.76], [7.06, 11.39, 1.17], [10.16, 9.75, 8.38], [3.88, 5.47, 1.77], [9.81, 3.79, 10.06], [6.27, 11.88, 8.41], [5.15, 14.16, 14.24], [7.74, 3.27, 5.75], [6.84, 4.06, 2.11], [7.03, 10.82, 12.29], [7.16, 0.19, 0.8], [14.45, 8.84, 14.72], [0.47, 3.85, 2.29], [2.18, 1.01, 14.47], [4.48, 2.85, 4.44], [2.56, 11.64, 1.5], [9.34, 9.7, 12.67], [9.5, 3.26, 13.55], [2.67, 13.43, 9.01], [7.96, 11.16, 5.53], [3.1, 6.91, 10.63], [0.13, 7.65, 11.25]], "Se": [[14.65, 10.88, 13.49], [0.23, 14.51, 14.04], [12.4, 9.4, 1.05], [1.78, 3.01, 6.96], [4.09, 0.6, 8.72], [9.95, 0.16, 2.61], [12.97, 1.6, 7.17], [14.63, 1.9, 3.56], [1.61, 12.81, 11.02], [6.42, 13.33, 2.54], [13.84, 5.16, 5.76], [10.61, 4.82, 12.1], [2.16, 5.05, 3.45], [2.15, 8.87, 11.66], [1.07, 14.08, 7.37], [10.23, 1.44, 10.12], [12.82, 14.2, 11.07], [10.97, 3.15, 4.43], [9.13, 1.78, 7.03], [4.93, 3.53, 0.79], [12.36, 13.22, 0.5], [9.83, 11.09, 2.32], [7.02, 2.17, 3.7], [1.06, 5.82, 10.03], [3.66, 0.5, 4.95], [11.19, 11.2, 12.47], [13.96, 6.94, 13.34], [11.02, 1.44, 13.83]], "Si": [[12.16, 5.08, 4.19], [2.67, 0.88, 6.9], [11.9, 1.45, 11.68], [11.11, 2.9, 6.72], [12.52, 11.13, 14.31], [10.25, 13.12, 1.3]], "Te": [[4.41, 5.39, 12.3], [8.65, 13.23, 14.1], [13.19, 8.72, 9.53], [1.05, 2.19, 10.74], [3.87, 0.96, 12.53], [11.22, 4.96, 8.21], [3.54, 14.52, 1.57], [9.32, 8.08, 14.68], [10.43, 6.93, 4.26], [6.72, 13.31, 6.3], [3.14, 7.09, 14.58], [1.33, 8.32, 5.76], [13.44, 3.45, 11.53], [3.52, 11.71, 4.15], [6.55, 7.94, 0.03], [5.49, 3.57, 6.93], [7.2, 2.55, 12.54], [4.92, 11.48, 13.91], [12.55, 12.49, 7.24], [0.79, 11.4, 4.89], [10.2, 12.37, 8.9], [11.33, 14.05, 4.76], [0.12, 12.39, 2.42], [3.77, 11.11, 8.6], [5.82, 6.07, 3.44], [13.08, 5.34, 1.88], [9.92, 8.2, 10.58], [9.26, 4.39, 1.16], [6.06, 8.83, 10.91], [8.27, 5.86, 5.72], [4.49, 7.49, 8.49], [7.52, 9.63, 7.69], [3.01, 6.18, 6.62], [0.71, 9.66, 8.11], [12.3, 10.3, 5.6], [1.35, 3.48, 14.62], [6.85, 9.68, 3.63], [7.22, 4.02, 10.21], [4.31, 9.02, 4.78], [1.59, 8.68, 1.74], [7.4, 12.84, 10.57]]}}, "density": {"method": "The volume that VASP's r²SCAN+rVV10 gave after the learned potential's quench.", "known_error": "It was about 4% under the measured density in 32 chalcogenide glasses and films.", "g_per_cm3": 4.88}, "thermal_conductivity": {"method": "Calculated by the harmonic theory of Allen and Feldman, in r²SCAN+rVV10 without spin, by our plane-wave PAW DFT code. That relaxed the cell's atoms again at its volume, to 0.003 eV/Å, and found its force constants by perturbation theory, at 300 eV and Γ. They were interpolated to 4×4×4 wavevectors. The long-ranged forces of the Born charges are left out in this cell, and the levels there are smeared by 0.05 eV. A mode's diffusivity sums its couplings to the others by the heat flux, and we gave that sum's delta function a Gaussian's standard deviation of 0.34 meV, which is four spacings of the lower half of the modes. The modes have Bose–Einstein statistics, and the structure is frozen at every temperature. Anharmonicity, the long free paths of sound waves, any electrons' heat and a film's interfaces are left out.", "known_error": "It usually reads low, and it failed its check on changes. For about 35 chalcogenide glasses and films at room temperature, it gave a median of about 0.75 of the measured value, and 0.6 to 1.15 for eight in ten. Most bulk selenides read about 0.7, as did Ge₂Sb₂Te₅, the best-measured film, while one laboratory's films and two Te-rich glasses mostly read high. It followed the changes among bulk Ge–Ga–Se glasses, but among like tellurides it did worse than assuming none. Other temperatures are unchecked, and many such glasses soften or crystallise below 600 K.", "at_300_k_w_per_m_k": 0.126, "along_x_y_and_z_at_300_k_w_per_m_k": [0.162, 0.0815, 0.135], "by_temperature_w_per_m_k": {"100 K": 0.118, "150 K": 0.123, "200 K": 0.125, "250 K": 0.126, "300 K": 0.126, "400 K": 0.127, "500 K": 0.127, "600 K": 0.127}, "notes_on_the_results": {"cautions": ["Its response to a field was very uneven, or off by over 10% by the program's estimate, so it was run again without the field."]}}, "run_times": ["r²SCAN+rVV10 relaxation, perturbation theory with a field and Allen–Feldman sums in our DFT code (100 atoms): 1,292 s on 16 vCPUs (AMD EPYC).", "r²SCAN+rVV10 relaxation, perturbation theory and Allen–Feldman sums in our DFT code (100 atoms): 951 s on 16 vCPUs (AMD EPYC)."]}